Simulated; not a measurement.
{"formula": "La1.5Gd0.5O3", "space_group": "P-3m1", "property": "random alloy", "of": {"alloy": "(La1-xGdx)2O3", "x": 0.25}, "method": {"name": "r²SCAN on a special quasirandom cell of 60 atoms, at 0 K and without the entropy of mixing; the gap is HSE06's without spin–orbit coupling, from that cell's highest filled level to its lowest empty one", "program": "The DFT code, and icet 4.0 for the arrangement"}, "notes": ["The gap is that of one small arrangement, whose outermost levels may lie on a few atoms, so it can differ in a larger cell.", "r²SCAN can choose the wrong magnetic order for an end member, or give one to a crystal that really has none.", "The distances are means over each shared site's 7 nearest atoms.", "Our list of phases has no other structure of this formula, so none was compared."], "values": {"band_gap_eV": 5.34, "mixing_energy_meV_per_atom": 9.5, "interaction_parameter_eV_per_shared_site": 0.127, "formation_energy_eV_per_atom": -3.675, "net_spin_moment_μB_per_atom": null, "mean_sizes_of_spin_moments_in_atomic_spheres_μB": {"Gd": 6.85}, "density_g_per_cm3": 7.01, "volume_Å3_per_atom": 15.88, "volume_above_vegards_law_percent": 0.2, "mean_nearest_neighbour_distances_Å": {"La–O": 2.52, "Gd–O": 2.45}}, "structure": {"cell": {"a": 3.887, "c": 6.066}, "sites": [[{"La": 0.75, "Gd": 0.25}, "2d", "1/3", "2/3", 0.2466], ["O", "1a", 0, 0, 0], ["O", "2d", "1/3", "2/3", 0.6466]], "relaxed_in": "r²SCAN", "starting_structure": "one between the relaxed La2O3 and Gd2O3, both begun in the structure of La2O3, which is a calculated one from the Materials Project"}, "ground_state": {"method": "r²SCAN", "program": "dft", "energy_above_hull_meV_per_atom": 17}, "notes_on_the_results": {"notes": ["Among measured and predicted phases the hull is of La2O3 (P-3m1) and Gd2O3 (Ia-3), and lies 7 meV per atom below the end members in this structure, from which the mixing energy is taken.", "The cell's spins were started in the antiferromagnetic order that was found for Gd2O3. No other start was tried, so a lower state may exist, and a real alloy's spins may be disordered. The mixing energy is taken from each end member's own lowest state, which for La2O3 has no moments.", "The cell's net moment of 0.23 μB per atom doesn't count as a value, since it depends on how this one arrangement shares the atoms between the two directions of spin.", "The structure is the supercell's average, in La2O3's symmetry, and the atoms lie up to 0.22 Å from its sites. A learned potential took the relaxation's first steps, and DFT finished it.", "The formation energy is relative to ferromagnetic hcp Gd, double hcp La and O₂ molecules."], "on_the_method": {"known_error": "In our tests on crystals other than halides to which it gave 4 to 6 eV, HSE06 missed 14 measured band gaps by 0.4 eV on average, nearly always too narrow, and 28 edges of absorption by as much, either way."}}, "run_times": {"this_property": ["r²SCAN single point, 14 runs: from 3 s (5 atoms, 108 k-points, spin-polarised, light settings) to 52 s (10 atoms, 72 k-points, spin-polarised, light settings) on 4 vCPUs, summing to 3.5 min.", "r²SCAN single point, 2 runs (spin-polarised): 11 s (10 atoms, 400 k-points) and 9.1 min (60 atoms, 48 k-points) on 16 vCPUs (AMD EPYC).", "r²SCAN relaxation, 2 runs (5 atoms, 144 k-points): 13 s (spin-polarised, 5 steps) and 19 s (8 steps) on 4 vCPUs.", "r²SCAN relaxation (60 atoms, 12 k-points, spin-polarised, 6 steps): 14 min on 16 vCPUs (AMD EPYC).", "r²SCAN single point with band energies, 4 runs (5 atoms, 144 k-points): from 2 s (bands at 21 k-points) to 4 s (bands at 101 k-points) on 4 vCPUs (AMD EPYC), summing to 12 s.", "r²SCAN single point with band energies, 5 runs (spin-polarised): from 12 s (10 atoms, 400 k-points, bands at 13 k-points) to 22 min (60 atoms, 48 k-points, bands at 78 k-points) on 16 vCPUs (AMD EPYC), summing to 58 min.", "The learned potential PET-OMat, first guess at the structure, which DFT may not use (5 atoms): 7 s on 4 vCPUs (Intel Xeon).", "The learned potential PET-OMat, relaxations of the shaken end members, with the choice of their supercell (60 atoms): 16 s on 4 vCPUs (AMD EPYC).", "icet and the learned potential PET-OMat, search for a special quasirandom structure, and its relaxation to start DFT from (60 atoms): 26 s on 4 vCPUs (Intel Xeon).", "HSE06 single point with band energies (60 atoms, 8 k-points, bands at 3 k-points, spin-polarised): 57 min on 32 vCPUs (Intel Xeon).", "Together these used 52 vCPU-hours.", "Its runs, timed or not, include those on its pure end members."]}}